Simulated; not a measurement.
{"material": "amorphous Pr₁O₁.₂₉N₀.₁₄ on 4H-SiC", "family": "amorphous insulators on GaN and silicon carbide", "design": {"channel": "4H-SiC", "host": "Pr", "guest": null, "share": 0.2, "nitrogen": 0.1}, "what": "one cell of amorphous Pr₁O₁.₂₉N₀.₁₄", "formula": "Pr38N6O48", "method": "Quenched from the melt with the learned potential PET-MAD, which also gave the vibrations, and relaxed with its cell in r²SCAN (our DFT code). The gap with vibrations is from one snapshot, so its difference from the gap at rest is noisy. A gap is at Γ. It passes over one filled level for every 20 anions, and up to as many empty ones that are spread over fewer than ten atoms. The optical permittivity is from r²SCAN in VASP.", "check_against_measurements": {"summary": "Barriers for holes were compared with 18 photoemission values from three groups, mostly of simple oxides on GaN. A change of insulator within one group's values was 0.63 eV off, against 1.03 eV for predicting no change, but among the metal oxides alone it was hardly better than predicting no change. Barriers for electrons failed the same check (1.6 eV off, no better than no change), and oxynitrides, the interface's own dipole and the other properties are unchecked.", "properties": {"barrier for holes": {"bar": "missed, with an error in a change of 0.63 eV, where 0.5 was allowed and predicting no change gives 1.03", "least_change_taken_as_resolved": "0.65 eV"}}, "failed": {"barrier for electrons": "an error in a change of 1.63 eV, against a bar of 0.50 and 1.60 for predicting no change"}}, "known_limit": "Against 12 measured cases on GaN and SiC, ten of this method's conduction edges were within about 0.8 eV, as often high as low. MgO's was about 3 eV too low, and that of an oxide of Al and Ti 1.5 eV too high. So a change in the barrier for electrons between insulators was no better than predicting none. Where our DFT code holds a lanthanide's 4f shell in the core, it uses pslibrary's PAW files with an added f projector. That projector was set by agreement with VASP, so a repeat in VASP isn't wholly independent.", "caveats": ["The learned potential treated Pr as La. DFT has Pr with its 4f shell in the core, so the edges leave out any 4f levels.", "By our own rule, a cell is partly crystallised if its cations' strongest Bragg peak is over half a perfect crystal's. Glassy ones have 0.15 to 0.4 of it, and some lie between.", "The hybrid's gaps of these glasses can miss those of real films by about 2 eV either way. Silica's is 9.9 eV against a measured 8.9 (Afanas'ev and Stesmans, 2000), and MgO's barriers on GaN are 2.3 eV for holes and 0.1 for electrons, against a measured 1.2 and 2.8 (Supardan and colleagues, 2019)."], "quench_ps": 13.8, "partly_crystallised": false, "density_g_cm3": 5.895, "optical_permittivity_zz": 4.343, "gap_ev": {"r2scan": 2.028, "hse06": 2.733, "dielectric_dependent_pbe0": 3.313, "dielectric_dependent_pbe0_with_vibrations": 2.959}, "cations": {"Pr": {"anions_around": 5.526, "median_bond_angstrom": 2.401}}, "largest_force_left_ev_angstrom": 0.069, "structure_from_learned_potential": {"lattice_angstrom": [[12.075, 0.0, 0.0], [0.0, 12.075, 0.0], [0.0, 0.0, 12.075]], "sites_fractional": [["O", 0.6348, 0.5353, 0.1325], ["Pr", 0.5996, 0.6219, 0.9629], ["O", 0.8945, 0.8535, 0.53], ["O", 0.6934, 0.6345, 0.623], ["O", 0.91, 0.1499, 0.6051], ["O", 0.1548, 0.3703, 0.5632], ["O", 0.348, 0.6166, 0.4711], ["Pr", 0.7509, 0.1465, 0.291], ["Pr", 0.301, 0.629, 0.8484], ["Pr", 0.0221, 0.2972, 0.2019], ["N", 0.3691, 0.0764, 0.3526], ["O", 0.8612, 0.9768, 0.3028], ["Pr", 0.1585, 0.5361, 0.4425], ["Pr", 0.2518, 0.3305, 0.7094], ["O", 0.5935, 0.5122, 0.4379], ["O", 0.6223, 0.9659, 0.6272], ["O", 0.9193, 0.3866, 0.8461], ["Pr", 0.7956, 0.3049, 0.9631], ["O", 0.2343, 0.5622, 0.0208], ["Pr", 0.1903, 0.9158, 0.8691], ["Pr", 0.4583, 0.1571, 0.1928], ["O", 0.8182, 0.6794, 0.2934], ["O", 0.1885, 0.4808, 0.8019], ["N", 0.1004, 0.3835, 0.3454], ["O", 0.6727, 0.4367, 0.8739], ["Pr", 0.4768, 0.8976, 0.7448], ["O", 0.5789, 0.7839, 0.3721], ["O", 0.7904, 0.6296, 0.9378], ["Pr", 0.3123, 0.7857, 0.4006], ["O", 0.7857, 0.1536, 0.8393], ["Pr", 0.9722, 0.0236, 0.4714], ["Pr", 0.8338, 0.5786, 0.1236], ["Pr", 0.9998, 0.7745, 0.3482], ["N", 0.4045, 0.2653, 0.0053], ["O", 0.602, 0.0153, 0.2322], ["N", 0.125, 0.7493, 0.8166], ["Pr", 0.204, 0.011, 0.2744], ["O", 0.1074, 0.1277, 0.1543], ["Pr", 0.4452, 0.8763, 0.0815], ["O", 0.8414, 0.434, 0.5686], ["O", 0.3217, 0.9974, 0.7587], ["Pr", 0.2336, 0.1739, 0.9933], ["O", 0.0836, 0.8726, 0.1865], ["O", 0.3689, 0.7454, 0.2153], ["Pr", 0.5291, 0.989, 0.436], ["O", 0.4288, 0.4447, 0.6811], ["Pr", 0.8141, 0.5172, 0.7515], ["O", 0.8077, 0.147, 0.0924], ["O", 0.1571, 0.6718, 0.305], ["O", 0.8129, 0.9082, 0.8095], ["O", 0.5912, 0.7534, 0.1211], ["Pr", 0.9302, 0.7713, 0.9094], ["Pr", 0.7578, 0.8189, 0.6526], ["O", 0.3931, 0.8948, 0.5506], ["O", 0.0045, 0.6419, 0.0518], ["O", 0.8971, 0.6964, 0.7299], ["N", 0.142, 0.8837, 0.4458], ["Pr", 0.7139, 0.1384, 0.6422], ["Pr", 0.7237, 0.9999, 0.9482], ["O", 0.5494, 0.9352, 0.9244], ["O", 0.3533, 0.2271, 0.5663], ["Pr", 0.0694, 0.4717, 0.9516], ["Pr", 0.509, 0.3535, 0.8383], ["Pr", 0.0532, 0.7715, 0.6345], ["O", 0.5998, 0.2779, 0.6785], ["Pr", 0.9578, 0.0039, 0.1169], ["Pr", 0.2615, 0.2668, 0.4006], ["O", 0.1677, 0.3418, 0.061], ["Pr", 0.1841, 0.714, 0.1184], ["N", 0.6348, 0.166, 0.4542], ["Pr", 0.3515, 0.424, 0.0949], ["Pr", 0.2518, 0.0282, 0.5781], ["O", 0.3287, 0.0365, 0.1093], ["O", 0.8194, 0.8721, 0.0642], ["Pr", 0.7794, 0.5733, 0.4626], ["O", 0.4004, 0.3258, 0.2697], ["O", 0.1319, 0.1293, 0.4378], ["O", 0.4466, 0.5095, 0.9399], ["O", 0.0002, 0.634, 0.4871], ["O", 0.0828, 0.9725, 0.6777], ["Pr", 0.7169, 0.8472, 0.2379], ["O", 0.3145, 0.797, 0.9706], ["O", 0.9081, 0.4073, 0.0879], ["O", 0.1488, 0.1955, 0.8153], ["Pr", 0.5245, 0.317, 0.5115], ["Pr", 0.9781, 0.3139, 0.5049], ["Pr", 0.5305, 0.628, 0.2724], ["O", 0.4739, 0.7049, 0.7634], ["Pr", 0.9824, 0.1042, 0.7834], ["O", 0.0163, 0.9803, 0.9349], ["O", 0.9115, 0.2156, 0.3531], ["Pr", 0.4959, 0.6023, 0.5967]]}, "structure_after_r2scan": {"lattice_angstrom": [[12.227, -0.181, 0.134], [-0.181, 12.205, 0.247], [0.134, 0.247, 11.725]], "sites_fractional": [["O", 0.646, 0.5385, 0.1626], ["Pr", 0.6093, 0.6144, 0.9883], ["O", 0.8967, 0.8503, 0.5219], ["O", 0.6873, 0.6328, 0.6246], ["O", 0.905, 0.1504, 0.5975], ["O", 0.1406, 0.3623, 0.5666], ["O", 0.3583, 0.6059, 0.4543], ["Pr", 0.7523, 0.1344, 0.2819], ["Pr", 0.3035, 0.6407, 0.8555], ["Pr", 0.024, 0.2907, 0.2009], ["N", 0.3682, 0.0845, 0.3589], ["O", 0.8512, 0.9737, 0.3022], ["Pr", 0.1659, 0.5329, 0.4481], ["Pr", 0.2454, 0.3321, 0.7138], ["O", 0.5756, 0.4908, 0.4417], ["O", 0.6259, 0.9597, 0.6216], ["O", 0.9315, 0.4034, 0.8377], ["Pr", 0.8085, 0.3055, 0.9506], ["O", 0.2342, 0.57, 0.0328], ["Pr", 0.1929, 0.9193, 0.8725], ["Pr", 0.4552, 0.165, 0.1942], ["O", 0.8351, 0.6801, 0.295], ["O", 0.2012, 0.4886, 0.8039], ["N", 0.0936, 0.3917, 0.3403], ["O", 0.6829, 0.4325, 0.8815], ["Pr", 0.4736, 0.8993, 0.7401], ["O", 0.6072, 0.7326, 0.388], ["O", 0.7949, 0.6297, 0.952], ["Pr", 0.3019, 0.7844, 0.4147], ["O", 0.7961, 0.1556, 0.8312], ["Pr", 0.9723, 0.0286, 0.4666], ["Pr", 0.8467, 0.5684, 0.1332], ["Pr", 0.006, 0.768, 0.3565], ["N", 0.4022, 0.2674, 0.9965], ["O", 0.5955, 0.9999, 0.2297], ["N", 0.1305, 0.7542, 0.8233], ["Pr", 0.2071, 0.0084, 0.2719], ["O", 0.1056, 0.1237, 0.152], ["Pr", 0.4522, 0.8891, 0.0821], ["O", 0.8372, 0.4473, 0.5595], ["O", 0.3226, 1.0, 0.7532], ["Pr", 0.2309, 0.1735, 0.9928], ["O", 0.0797, 0.8726, 0.187], ["O", 0.3616, 0.7808, 0.2309], ["Pr", 0.5273, 0.9956, 0.4291], ["O", 0.4294, 0.4329, 0.6779], ["Pr", 0.817, 0.5257, 0.7454], ["O", 0.8099, 0.1404, 0.0847], ["O", 0.1609, 0.6715, 0.3081], ["O", 0.8234, 0.9171, 0.7984], ["O", 0.5776, 0.7499, 0.1273], ["Pr", 0.9302, 0.7747, 0.9149], ["Pr", 0.7595, 0.8167, 0.6485], ["O", 0.393, 0.8972, 0.5464], ["O", 0.0086, 0.6464, 0.055], ["O", 0.8937, 0.7026, 0.7357], ["N", 0.1436, 0.8883, 0.4452], ["Pr", 0.7109, 0.1339, 0.6387], ["Pr", 0.7322, 0.9994, 0.9428], ["O", 0.5595, 0.9381, 0.9148], ["O", 0.3377, 0.2297, 0.5675], ["Pr", 0.0729, 0.4833, 0.9526], ["Pr", 0.5128, 0.3584, 0.8425], ["Pr", 0.052, 0.7832, 0.6388], ["O", 0.5911, 0.2604, 0.6881], ["Pr", 0.9579, 0.9994, 0.1189], ["Pr", 0.2494, 0.2725, 0.3997], ["O", 0.1642, 0.3404, 0.0519], ["Pr", 0.1863, 0.7233, 0.1208], ["N", 0.63, 0.1638, 0.4465], ["Pr", 0.3398, 0.4202, 0.0883], ["Pr", 0.2557, 0.0329, 0.5691], ["O", 0.3329, 0.0413, 0.1083], ["O", 0.8178, 0.8696, 0.0645], ["Pr", 0.7452, 0.5728, 0.4495], ["O", 0.3886, 0.3306, 0.2637], ["O", 0.1316, 0.1272, 0.4165], ["O", 0.4514, 0.5176, 0.9444], ["O", 0.0373, 0.6417, 0.5126], ["O", 0.0797, 0.9818, 0.6642], ["Pr", 0.7172, 0.8312, 0.2394], ["O", 0.3197, 0.8083, 0.9731], ["O", 0.9124, 0.3998, 0.0893], ["O", 0.147, 0.1885, 0.8157], ["Pr", 0.5154, 0.3071, 0.5177], ["Pr", 0.9643, 0.3224, 0.5015], ["Pr", 0.5073, 0.6215, 0.2841], ["O", 0.4591, 0.7114, 0.7467], ["Pr", 0.9817, 0.0964, 0.7768], ["O", 0.017, 0.9732, 0.9342], ["O", 0.9079, 0.209, 0.3514], ["Pr", 0.4925, 0.5964, 0.5965]]}, "run_times": ["r²SCAN and HSE06 on the channel's crystal in our DFT code (8 atoms): 8 s on 16 vCPUs (Intel Xeon).", "melt, quench and vibrations of the glass with PET-MAD, 6 runs (92 atoms): 1,546 to 1,641 s each on 4 vCPUs (AMD EPYC).", "r²SCAN relaxation of the glass in our DFT code, 6 runs (92 atoms): 495 to 976 s each on 16 vCPUs (Intel Xeon).", "levels of the glass in our DFT code, once with HSE06 and twice with dielectric-dependent PBE0, 6 runs (92 atoms): 332 to 508 s each on 16 vCPUs (AMD EPYC, Intel Xeon).", "melt and quench of the insulator on the channel with PET-MAD, 10 runs (267 atoms): 867 to 1,894 s each on 16 vCPUs (AMD EPYC, Intel Xeon).", "r²SCAN relaxation of the stack in our DFT code, 10 runs (363 atoms): 298 to 658 s each on 16 vCPUs (AMD EPYC, Intel Xeon)."]}